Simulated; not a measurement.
{"material": "P-3m1 Ta₂C(0001) on P6₃/mmc Be(0001)", "family": "joints between two conductors", "design": {"substrate": "Be", "film": "Ta2C", "fit": 1}, "method": "One abrupt interface between two stoichiometric slabs in vacuum, at 0 K, with the film strained to the substrate. Indices are on the axes of each space group's standard setting. Each crystal was relaxed beforehand in r²SCAN+rVV10 in VASP. The learned potential PET-MAD ranked its faces and endings, and with D3 chose the arrangement, and but for magnetic metals and some other magnets set the film's thinning and inner displacements and each slab's far face, which DFT holds as they are. r²SCAN+rVV10 in our DFT code (PAW, 480 eV, dipole correction) relaxed up to 6 Å on each side of the interface, and the same atoms of each slab alone, for up to three pairs of endings. The values are those of the pair with the highest work of separation less the cost of its two cuts, which is the potential's less what the bare slabs gain in DFT.", "check_against_measurements": {"summary": "The works were compared with published values for 30 pairs. The 6 pairs of solid elements, whose values rest on estimated surface energies, were 0.27 J/m² off (root mean square), but the 24 of a metal on a carbide, nitride or boride, mostly measured as liquid drops and then raised by 28% (the median by which the solid metals' calculated surface energies exceed their liquids' measured surface tensions), were 1.3 J/m² too high on average, and their differences hardly beat predicting none (1.15 against 1.26 J/m²). The work functions of 41 faces, nearly all of elements, were 0.31 eV off, and 0.11 eV too low on average. Works between other compounds, and the distance, are unchecked. About a fifth of the library was added after this comparison: most of its magnets, ordered alloys and semimetals, every crystal of over 24 atoms, and those with Pr, Nd or a noble gas.", "properties": {"work of separation": {"bar": "missed, with an error in a change of 1.18 J/m², against a bar of 0.45 and 1.44 for predicting no change", "least_change_taken_as_resolved": "1.45 J/m²"}, "contact potential": {"bar": "missed, with an error in a change of 0.41 eV, against a bar of 0.30 and 0.82 for predicting no change", "least_change_taken_as_resolved": "0.45 eV"}}}, "warnings": ["Nothing tests how far the two crystals would react in time, or whether this interface could be grown. Other faces, endings or oxygen contents can give very different values."], "substrate": {"formula": "Be", "space_group": "P6_3/mmc", "lattice_lengths_A": [2.261, 2.261, 3.574], "face": "(0001)", "cells_in_the_ending": 1, "outer_planes_before_relaxing": "Be, Be at 1.8 Å", "bare_work_function_eV": 5.43}, "film": {"formula": "Ta2C", "space_group": "P-3m1", "lattice_lengths_A": [3.103, 3.103, 4.935], "face": "(0001)", "cells_in_the_ending": 1, "outer_planes_before_relaxing": "Ta, C at 1.3 Å, Ta at 2.5 Å", "on_the_relaxed_bare_face": "each element's outermost atom lies at a depth of 0.0 Å for Ta and 1.2 Å for C", "note": "The lattice lengths are the unstrained crystal's, and the bare levels the strained film's.", "bare_work_function_eV": 5.05}, "fit": "7 cells of Ta₂C(0001) on 13 of Be(0001), with [1-540] along [7-5-20], in 57.6 Å² and 141 atoms; the film is strained by −0.7% and −0.7% in the plane and +0.6% along its normal", "values": {"work_of_separation_J_per_m2": 4.69, "shortest_distance_across_A": 2.37, "contact_potential_eV": -0.38}, "standard_errors": {}, "definitions": {"work_of_separation_J_per_m2": "The energy to part the interface into two relaxed slabs, with the film still strained.", "shortest_distance_across_A": "The shortest distance between an atom of the substrate and one of the film.", "contact_potential_eV": "The film's work function less the substrate's, on the bare faces that join."}, "search": ["the learned potential PET-MAD, with D3's dispersion, relaxed 32 placings, and has a work of separation of 4.96 J/m² for this one", "Be ends, before relaxing and in one cell of its face, in Be, Be at 1.8 Å", "Ta₂C ends, before relaxing and in one cell of its face, in Ta, C at 1.3 Å, Ta at 2.5 Å"], "other_endings": [], "bonding": "shortest distance across 2.37 Å (Ta–Be, the film's atom first); contacts within 1.17 times their covalent radii and 0.7 Å of both atoms' shortest: Ta–Be 48.6 per nm² at 2.37–3.00 Å", "structure": {"cell_A": [[-2.261, 7.834, 0.0], [-5.654, -5.875, 0.0], [0.0, 0.0, 38.4]], "symbols": "Be Be Be Be Be Be Be Be Be Be Be Be Be Be Be Be Be Be Be Be Be Be Be Be Be Be Be Be Be Be Be Be Be Be Be Be Be Be Be Be Be Be Be Be Be Be Be Be Be Be Be Be Be Be Be Be Be Be Be Be Be Be Be Be Be Be Be Be Be Be Be Be Be Be Be Be Be Be Ta C Ta Ta C Ta Ta C Ta Ta C Ta Ta C Ta Ta C Ta Ta C Ta Ta C Ta Ta C Ta Ta C Ta Ta C Ta Ta C Ta Ta C Ta Ta C Ta Ta C Ta Ta C Ta Ta C Ta Ta C Ta Ta C Ta Ta C Ta Ta C Ta", "substrate_atoms": 78, "positions_from_the_learned_potential_A": [[-4.52, -2.61, 7.41], [-3.39, -3.26, 9.24], [-4.52, -2.61, 11.03], [-3.39, -3.26, 12.82], [-4.52, -2.63, 14.63], [-3.38, -3.2, 16.56], [-5.65, -0.65, 7.41], [-4.52, -1.3, 9.24], [-5.65, -0.65, 11.03], [-4.53, -1.32, 12.8], [-5.66, -0.66, 14.57], [-4.5, -1.18, 16.36], [-6.79, 1.31, 7.41], [-5.65, 0.66, 9.24], [-6.78, 1.31, 11.03], [-5.66, 0.65, 12.8], [-6.8, 1.32, 14.61], [-5.55, 0.7, 16.32], [-3.39, -0.65, 7.41], [-2.26, -1.3, 9.24], [-3.39, -0.65, 11.03], [-2.25, -1.31, 12.79], [-3.39, -0.7, 14.5], [-2.35, -1.24, 16.32], [-4.52, 1.31, 7.41], [-3.39, 0.66, 9.24], [-4.52, 1.31, 11.03], [-3.39, 0.65, 12.78], [-4.56, 1.33, 14.5], [-3.39, 0.65, 16.01], [-5.65, 3.26, 7.41], [-4.52, 2.61, 9.24], [-5.65, 3.27, 11.03], [-4.53, 2.63, 12.8], [-5.66, 3.27, 14.63], [-4.43, 2.53, 16.36], [-2.26, 1.31, 7.41], [-1.13, 0.66, 9.24], [-2.26, 1.31, 11.03], [-1.11, 0.65, 12.8], [-2.22, 1.32, 14.5], [-1.24, 0.61, 16.36], [-3.39, 3.26, 7.41], [-2.26, 2.61, 9.24], [-3.39, 3.27, 11.03], [-2.26, 2.63, 12.8], [-3.39, 3.27, 14.58], [-2.27, 2.5, 16.32], [-4.52, 5.22, 7.41], [-3.39, 4.57, 9.24], [-4.52, 5.22, 11.03], [-3.39, 4.58, 12.81], [-4.52, 5.2, 14.61], [-3.39, 4.5, 16.47], [-5.65, -4.57, 7.41], [-6.78, 2.61, 9.24], [-5.65, -4.57, 11.03], [-6.78, 2.62, 12.82], [-5.64, -4.56, 14.63], [-6.74, 2.56, 16.56], [-1.13, 3.26, 7.41], [-5.65, -3.26, 9.24], [-1.13, 3.27, 11.03], [-5.65, -3.27, 12.82], [-1.11, 3.27, 14.61], [-5.71, -3.28, 16.56], [-2.26, 5.22, 7.41], [-6.78, -1.3, 9.24], [-2.26, 5.22, 11.03], [-6.79, -1.31, 12.81], [-2.26, 5.22, 14.59], [-6.72, -1.27, 16.47], [-1.13, -0.65, 7.41], [-2.26, 6.53, 9.24], [-1.13, -0.65, 11.03], [-2.25, 6.53, 12.81], [-1.13, -0.66, 14.57], [-2.32, 6.56, 16.47], [-6.13, -3.15, 30.99], [-6.29, -1.38, 29.71], [-4.68, -2.13, 28.45], [-6.13, -3.16, 26.03], [-6.3, -1.39, 24.77], [-4.68, -2.13, 23.51], [-6.14, -3.16, 21.11], [-6.3, -1.39, 19.85], [-4.69, -2.15, 18.61], [-1.77, -0.08, 30.99], [-1.93, 1.7, 29.71], [-0.31, 0.95, 28.45], [-1.77, -0.08, 26.03], [-1.93, 1.69, 24.77], [-0.32, 0.95, 23.51], [-1.79, -0.08, 21.06], [-1.94, 1.69, 19.8], [-0.3, 0.94, 18.62], [-6.62, 2.16, 30.99], [-4.51, -3.9, 29.71], [-5.16, 3.19, 28.45], [-6.62, 2.16, 26.03], [-4.52, -3.9, 24.77], [-5.16, 3.18, 23.51], [-6.62, 2.15, 21.11], [-4.52, -3.91, 19.86], [-5.17, 3.2, 18.61], [-3.06, -2.87, 30.99], [-3.22, -1.1, 29.71], [-3.87, 5.99, 28.45], [-3.06, -2.88, 26.03], [-3.23, -1.11, 24.77], [-3.87, 5.98, 23.51], [-3.06, -2.88, 21.11], [-3.23, -1.1, 19.8], [-3.88, 5.96, 18.59], [-2.26, 5.24, 30.99], [-2.41, 7.01, 29.71], [-6.45, 0.39, 28.45], [-2.26, 5.23, 26.03], [-2.42, 7.01, 24.77], [-6.46, 0.39, 23.51], [-2.26, 5.23, 21.09], [-2.42, 7.01, 19.85], [-6.47, 0.4, 18.59], [-4.84, -0.36, 30.99], [-5.0, 1.42, 29.71], [-3.38, 0.67, 28.45], [-4.84, -0.36, 26.03], [-5.0, 1.41, 24.77], [-3.39, 0.67, 23.51], [-4.83, -0.36, 21.07], [-5.0, 1.4, 19.8], [-3.39, 0.67, 18.36], [-3.55, 2.44, 30.99], [-3.71, 4.21, 29.71], [-2.09, 3.47, 28.45], [-3.55, 2.44, 26.03], [-3.71, 4.21, 24.77], [-2.1, 3.46, 23.51], [-3.55, 2.42, 21.07], [-3.71, 4.21, 19.85], [-2.08, 3.47, 18.59]], "relaxed_positions_A": [[-4.52, -2.61, 7.41], [-3.39, -3.26, 9.24], [-4.52, -2.61, 11.03], [-3.4, -3.27, 12.84], [-4.51, -2.61, 14.68], [-3.38, -3.2, 16.63], [-5.65, -0.65, 7.41], [-4.52, -1.3, 9.24], [-5.65, -0.65, 11.03], [-4.53, -1.32, 12.82], [-5.65, -0.63, 14.61], [-4.53, -1.16, 16.44], [-6.79, 1.31, 7.41], [-5.65, 0.66, 9.24], [-6.78, 1.31, 11.03], [-5.67, 0.66, 12.81], [-6.8, 1.32, 14.63], [-5.56, 0.72, 16.37], [-3.39, -0.65, 7.41], [-2.26, -1.3, 9.24], [-3.39, -0.65, 11.03], [-2.26, -1.32, 12.81], [-3.39, -0.68, 14.52], [-2.37, -1.25, 16.37], [-4.52, 1.31, 7.41], [-3.39, 0.66, 9.24], [-4.52, 1.31, 11.03], [-3.4, 0.66, 12.78], [-4.55, 1.33, 14.52], [-3.39, 0.66, 16.06], [-5.65, 3.26, 7.41], [-4.52, 2.61, 9.24], [-5.65, 3.27, 11.03], [-4.54, 2.63, 12.82], [-5.66, 3.27, 14.68], [-4.4, 2.54, 16.45], [-2.26, 1.31, 7.41], [-1.13, 0.66, 9.24], [-2.26, 1.31, 11.03], [-1.12, 0.66, 12.81], [-2.22, 1.32, 14.52], [-1.24, 0.58, 16.43], [-3.39, 3.26, 7.41], [-2.26, 2.61, 9.24], [-3.39, 3.27, 11.03], [-2.26, 2.62, 12.81], [-3.37, 3.26, 14.61], [-2.25, 2.48, 16.37], [-4.52, 5.22, 7.41], [-3.39, 4.57, 9.24], [-4.52, 5.22, 11.03], [-3.4, 4.57, 12.82], [-4.52, 5.21, 14.64], [-3.38, 4.52, 16.5], [-5.65, -4.57, 7.41], [-6.78, 2.61, 9.24], [-5.65, -4.57, 11.03], [-6.78, 2.62, 12.83], [-5.64, -4.56, 14.67], [-6.73, 2.57, 16.62], [-1.13, 3.26, 7.41], [-5.65, -3.26, 9.24], [-1.13, 3.27, 11.03], [-5.65, -3.27, 12.83], [-1.1, 3.28, 14.64], [-5.72, -3.29, 16.62], [-2.26, 5.22, 7.41], [-6.78, -1.3, 9.24], [-2.26, 5.22, 11.03], [-6.79, -1.31, 12.81], [-2.25, 5.23, 14.62], [-6.76, -1.27, 16.49], [-1.13, -0.65, 7.41], [-2.26, 6.53, 9.24], [-1.13, -0.65, 11.03], [-2.26, 6.53, 12.82], [-1.13, -0.64, 14.61], [-2.31, 6.54, 16.49], [-6.14, -3.16, 31.08], [-6.29, -1.39, 29.8], [-4.68, -2.14, 28.54], [-6.14, -3.17, 26.12], [-6.3, -1.4, 24.86], [-4.68, -2.14, 23.6], [-6.15, -3.16, 21.18], [-6.29, -1.4, 19.93], [-4.68, -2.17, 18.71], [-1.77, -0.09, 31.08], [-1.93, 1.69, 29.8], [-0.32, 0.94, 28.54], [-1.77, -0.09, 26.12], [-1.94, 1.68, 24.86], [-0.32, 0.94, 23.6], [-1.79, -0.08, 21.12], [-1.94, 1.69, 19.88], [-0.3, 0.94, 18.7], [-6.62, 2.15, 31.08], [-4.52, -3.91, 29.8], [-5.16, 3.18, 28.54], [-6.62, 2.15, 26.12], [-4.52, -3.91, 24.86], [-5.17, 3.17, 23.6], [-6.63, 2.14, 21.19], [-4.52, -3.91, 19.96], [-5.18, 3.19, 18.7], [-3.07, -2.88, 31.08], [-3.22, -1.11, 29.8], [-3.87, 5.98, 28.54], [-3.07, -2.89, 26.12], [-3.23, -1.12, 24.86], [-3.87, 5.97, 23.6], [-3.06, -2.88, 21.19], [-3.23, -1.12, 19.88], [-3.87, 5.94, 18.66], [-2.26, 5.23, 31.08], [-2.42, 7.0, 29.8], [-6.45, 0.38, 28.54], [-2.26, 5.23, 26.12], [-2.42, 7.0, 24.86], [-6.46, 0.38, 23.6], [-2.26, 5.23, 21.16], [-2.43, 7.01, 19.93], [-6.47, 0.38, 18.65], [-4.84, -0.37, 31.08], [-5.0, 1.41, 29.8], [-3.39, 0.66, 28.54], [-4.84, -0.37, 26.12], [-5.0, 1.4, 24.86], [-3.39, 0.66, 23.6], [-4.83, -0.35, 21.13], [-5.01, 1.4, 19.88], [-3.39, 0.65, 18.43], [-3.55, 2.43, 31.08], [-3.71, 4.21, 29.8], [-2.09, 3.46, 28.54], [-3.55, 2.43, 26.12], [-3.71, 4.2, 24.86], [-2.1, 3.45, 23.6], [-3.55, 2.42, 21.13], [-3.72, 4.2, 19.93], [-2.09, 3.47, 18.65]], "largest_force_eV_per_A": 0.021}, "run_times": ["structure search with the learned potential PET-MAD and D3 (141 atoms): 122 s on 16 vCPUs (Intel Xeon).", "r²SCAN+rVV10 relaxation of a slab in our DFT code, 3 runs (63 to 141 atoms): 92 to 218 s each on 16 vCPUs (Intel Xeon).", "r²SCAN+rVV10 single point of a slab in our DFT code, 3 runs (63 to 141 atoms): 48 to 617 s each on 16 vCPUs (Intel Xeon)."]}